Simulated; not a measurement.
{"formula": "PdPt6Zn", "space_group": "P4/mmm", "property": "Bader charges", "method": {"name": "r²SCAN, with Bader's analysis of the density", "program": "our DFT code", "known_error": "In our tests on over 100 crystals, our DFT code's and VASP's mean charges of an element differed by 0.01 e in the median, and by about 0.3 e at most, in perchlorates, where our DFT code's match a calculation with all the electrons."}, "notes": ["Sites are numbered by element in the order of the structure's list, and are given only where an element's atoms differ by 0.05 e or more.", "A Bader charge is not an oxidation state: in a salt it's usually smaller, and in an alloy it also counts how the atoms share the space.", "Our own script averages the atoms' charges, and gives any maximum of the density on a bond between two like atoms of a non-metal or metalloid to those atoms.", "Electrons between the atoms, as in an electride, count as an atom's unless the density has a maximum there.", "The values leave out spin–orbit coupling."], "structure": {"cell": {"a": 3.918, "c": 7.795}, "sites": [["Pd", "1a", 0, 0, 0], ["Pt", "1c", 0.5, 0.5, 0], ["Pt", "1d", 0.5, 0.5, 0.5], ["Pt", "4i", 0, 0.5, 0.2553], ["Zn", "1b", 0, 0, 0.5]], "relaxed_in": "r²SCAN", "starting_structure": "a calculated one from the Alexandria database"}, "values": {"mean_charges_e": {"Pd": 0.18, "Pt": -0.17, "Zn": 0.82}, "charges_of_unlike_sites_e": {"Pt1": -0.11, "Pt2": -0.21, "Pt3": -0.17}, "mean_basin_volumes_Å3": {"Pd": 13.6, "Pt": 16.1, "Zn": 9.6}}, "ground_state": {"method": "r²SCAN", "program": "our DFT code", "energy_above_hull_meV_per_atom": 5, "magnetic_order": "none"}, "run_times": {"this_property": ["Our DFT code, r²SCAN single point with Bader charges (8 atoms, 810 k-points): 26 s on 4 vCPUs (AMD EPYC)."]}}